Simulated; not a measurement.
{"formula": "K3Np2HfS6", "space_group": "C2/m", "property": "a calculation that gave no result", "of": {"calculation": "a Mössbauer calculation", "settings": {"element": "Np"}}, "method": {"name": "a Mössbauer calculation, for the crystal as relaxed in r²SCAN+rVV10", "program": "dft"}, "notes": ["The remaining notes are on the crystal's structure and ground state.", "A partly filled 5f shell has several states in r²SCAN, and a calculation can end in one that is up to 0.1 eV per atom above the lowest, with another gap and another ranking of the magnetic orders. In our tests, r²SCAN's volumes for metals with moments on uranium, plutonium or americium ran from 6% too small to 15% too large.", "The ground state's moments on neptunium are the spins alone, without the orbital moments that spin–orbit coupling brings. The real moments on neptunium, and their order, may be quite different, and in many such metals they vanish.", "r²SCAN+rVV10 can give a metal moments that are too large, or that the real one lacks, and can choose the wrong order."], "caution": "The crystal's structure or ground state is in some doubt; see the notes after the results.", "structure": {"cell": {"a": 6.901, "b": 11.929, "c": 7.629, "beta": 107.55}, "sites": [["K", "2a", 0, 0, 0], ["K", "4g", 0, 0.329, 0], ["Np", "4h", 0, 0.1663, 0.5], ["Hf", "2d", 0, 0.5, 0.5], ["S", "4i", 0.259, 0, 0.7057], ["S", "8j", 0.2237, 0.3447, 0.7045]], "relaxed_in": "r²SCAN+rVV10", "starting_structure": "a calculated one from the Alexandria database"}, "ground_state": {"method": "r²SCAN+rVV10", "program": "dft", "energy_above_hull_meV_per_atom": 29, "magnetic_order": "antiferromagnetic", "kind_of_order_is_decided_in_this_method": false}, "notes_on_the_results": {"notes": ["It was stopped before it finished.", "The remaining notes are on the crystal's structure and ground state.", "The magnetic order is undecided, since the lowest states are too close to rank with confidence.", "The ground state's Fermi level lies about 0.4 eV above a gap of about 0.7 eV, with 2 electrons between them for every 24 atoms. DFT can miss strong correlation in the 5f bands of neptunium, so the real states at the Fermi level may be quite different."]}, "run_times": {"this_calculation": ["r²SCAN+rVV10 single point with electric field gradients, with its SCF unconverged, 4 runs (24 atoms, spin-polarised, 800 eV cutoff): from 22 min (168 k-points) to 59 min (384 k-points) on 32 vCPUs (Intel Xeon), summing to 2.7 h.", "r²SCAN+rVV10 single point with electric field gradients, out of memory (24 atoms, 384 k-points, spin-polarised, 800 eV cutoff): 4 s on 32 vCPUs (Intel Xeon).", "Together these used 88 vCPU-hours."]}}